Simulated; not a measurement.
{"formula": "SrAg5In", "space_group": "I-4m2", "property": "relaxed structure and formation energy", "method": {"name": "r²SCAN", "program": "dft", "known_error": "On alloys and other crystals with few anions or none in our tests, it missed measured formation enthalpies by 0.05 eV per atom and volumes by 1.5% on average. Its competing phases and elements may have used any of our builds. Put on one zero, their energies agreed within 0.13 meV per atom in nine of ten, but about one magnetic run in fifty ended in another state."}, "notes": ["A learned potential took the relaxation's first steps, and DFT finished it. No distortion of lower symmetry was looked for, except any that an order of spins or orbitals brings, so the crystal may be unstable against one.", "The hull is built from a list of measured and predicted phases of these elements, in the same method. Most of those were relaxed by a learned potential and then loosely by DFT, which in a few left the potential's cell as it was.", "In our tests the cohesive energies of 22 transition metals missed by 0.4 eV per atom on average, and a compound carries its elements' errors in proportion.", "The states at the Fermi level are averaged over about 0.1 eV.", "A label such as Ag1 counts that element's sites, in the structure's order.", "The formation energy is relative to fcc Sr (ferromagnetic in r²SCAN, unlike the real metal; the moments lower that metal by about 8 meV per Sr atom), fcc Ag and tetragonal In."], "values": {"formation_energy_eV_per_atom": -0.201, "energy_above_hull_meV_per_atom": 9, "cohesive_energy_eV_per_atom": 2.85, "band_gap_eV": 0.0, "states_at_fermi_level_per_eV_per_atom": 0.36, "unenhanced_sommerfeld_coefficient_mJ_per_K2_per_mol_of_atoms": 0.86, "density_g_per_cm3": 8.39, "volume_Å3_per_atom": 20.98, "magnetic_order": "none", "dimensions_of_bonding": 3, "is_polar": false, "nearest_neighbours_Å": {"Ag–In": 2.78, "Ag–Ag": 2.79, "Sr–Ag": 3.17}, "neighbours": {"Sr": "12 Ag (4 at 3.17 and 8 at 3.41 Å)", "Ag1": "2 In at 2.78 Å and 8 Ag at 2.98 Å", "Ag2": "6 Ag (2 at 2.79, 2 at 2.98 and 2 at 3.03 Å), 2 In at 2.98 Å and 3 Sr (1 at 3.17 and 2 at 3.41 Å)", "In": "10 Ag (2 at 2.78 and 8 at 2.98 Å)"}, "shortest_distances_of_other_pairs_Å": {"Sr–In": 3.89}, "lowest_mixture_of_other_formulas": [{"formula": "SrAg5", "space_group": "P6/mmm", "share_of_atoms": 0.429, "formation_energy_eV_per_atom": -0.181, "structure_is_from": "the Materials Project"}, {"formula": "Ag", "share_of_atoms": 0.357}, {"formula": "SrIn2", "space_group": "P6_3/mmc", "share_of_atoms": 0.214, "formation_energy_eV_per_atom": -0.621, "structure_is_from": "the Materials Project"}], "energy_above_that_mixture_meV_per_atom": 9}, "structure": {"cell": {"a": 7.27, "c": 5.556}, "sites": [["Sr", "2a", 0, 0, 0], ["Ag", "2c", 0, 0.5, 0.25], ["Ag", "8g", 0.3083, 0.3083, 0], ["In", "2d", 0, 0.5, 0.75]], "relaxed_in": "r²SCAN", "before_relaxation": {"source": "a calculated one, made by putting other elements into a structure from the Materials Project or the Crystallography Open Database and relaxing it with the learned potential PET-OMat", "space_group": "I-4m2", "cell": {"a": 7.379, "c": 5.589}, "sites": [["Sr", "2a", 0, 0, 0], ["Ag", "2c", 0, 0.5, 0.25], ["Ag", "8g", 0.3083, 0.3083, 0], ["In", "2d", 0, 0.5, 0.75]]}}, "notes_on_the_results": {"notes": ["Another structure of this formula, one from Alexandria in space group Pnma, lies 9 meV per atom below the crystal. That structure has a formation energy of −0.210 eV per atom and 21.3 Å³ per atom, and is listed with 28 atoms in its primitive cell. On its own mesh of k-points, that structure's gap is zero in r²SCAN.", "The relaxed crystal is itself among the listed phases, one built by analogy with a form of SrAu₅In.", "No lower state came from starting with parallel spins."]}, "run_times": {"relaxation_and_ground_state": ["r²SCAN single point, 5 runs (7 atoms): from 9 s (256 k-points, light settings) to 20 s (9×9×9 k-mesh) on 4 vCPUs (AMD EPYC), summing to 78 s.", "r²SCAN relaxation (7 atoms, 256 k-points, 4 steps): 19 s on 4 vCPUs (AMD EPYC).", "r²SCAN single point with band energies (7 atoms, 7×7×7 k-mesh, bands at 149 k-points): 33 s on 4 vCPUs (AMD EPYC).", "Together these used 8.7 vCPU-minutes."]}}